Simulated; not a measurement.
{"formula": "RaAl2Se4", "space_group": "I422", "property": "spin–orbit splittings at the band edges", "method": {"name": "r²SCAN with spin–orbit coupling", "program": "dft", "known_error": "In our tests on 11 semiconductors with no atom heavier than tellurium, r²SCAN's split-off energies were typically 5% under the measured ones (in Carrier and Wei, arXiv:cond-mat/0403409), while its gaps are usually too narrow, and its spin splittings have had only one test against measurement (Sakano et al., arXiv:1205.3005)."}, "notes": ["The bands, and so the gap, were made self-consistent with spin–orbit coupling, with no atom moved.", "Coordinates of k are in the reciprocal axes of the conventional cell.", "The remaining notes are on the crystal's structure and ground state.", "Nearly all the compounds of Ra from which the hull is built are copies of like elements' compounds, so a missing competing phase is likelier than usual.", "The gap in r²SCAN+rVV10 is typically 20 to 30% too narrow, by our tests.", "With spin–orbit coupling a gap in r²SCAN+rVV10 is usually too narrow, so it needn't be nearer the real one than the gap without."], "structure": {"cell": {"a": 8.228, "c": 6.161}, "sites": [["Ra", "2a", 0, 0, 0], ["Al", "4c", 0, 0.5, 0], ["Se", "8j", 0.1579, 0.6579, 0.25]], "relaxed_in": "r²SCAN+rVV10", "starting_structure": "a guess, made by putting other elements into a known structure and scaling its cell"}, "values": {"r²SCAN_gap_without_the_coupling_eV": 3.7, "r²SCAN_gap_with_the_coupling_eV": 3.57, "valence_top_at": "near k = (0, 0, 0.02)", "conduction_bottom_at": "Γ", "valence_spin_splitting_meV": 8, "valence_spin_splitting_coefficient_α_eV_Å": 0.18, "conduction_spin_splitting_meV": 0, "conduction_spin_splitting_coefficient_α_eV_Å": "under 0.05"}, "ground_state": {"method": "r²SCAN+rVV10", "program": "dft", "energy_above_hull_meV_per_atom": 7, "magnetic_order": "none"}, "notes_on_the_results": {"notes": ["Without the coupling, neither edge is a threefold level that lies clear of the other bands, so no split-off energy is given.", "Spins at the valence edge: the band's two branches lie 7.5 meV apart. The edge lies 0.021 Å⁻¹ from Γ, where time reversal makes them meet, and 2.2 meV higher than the band there. Near Γ they part by 2αk, with a linear coefficient α of 0.18 eV Å along [0 0 1] and next to nothing across it. The spins keep mostly to one axis, along [0 0 1]. Their component along it makes up 100% of their squared length, with each direction of k weighted by its splitting squared. Rashba's pattern makes up 0% of the spins' squared length, with the same weights.", "Spins at the conduction edge: the band's two branches lie within 1 meV of each other. Near Γ they have no splitting that is linear in k, or one with a coefficient under 0.05 eV Å. The fit gives about 0.005, which is too small to be resolved here.", "The remaining notes are on the crystal's structure and ground state.", "The crystal lies 7 meV per atom above another structure of this formula, one built by analogy with a form of BaAl₂Se₄, in space group Cccm."]}, "run_times": {"this_property": ["r²SCAN single point, 2 runs (7 atoms): 10 s (45 k-points) and 18 s (192 k-points) on 4 vCPUs (Intel Xeon).", "r²SCAN single point with band energies, 2 runs (7 atoms, 45 k-points): 21 s (bands at 21 k-points) and 22 s (bands at 36 k-points) on 4 vCPUs (Intel Xeon).", "r²SCAN+SOC single point with band energies (7 atoms, 45 k-points, with a search for the band edges over many further k-points): 68 s on 16 vCPUs (Intel Xeon).", "Together these used 23 vCPU-minutes."]}}